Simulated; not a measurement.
{"formula": "LaHf2Co2", "space_group": "I4/mmm", "property": "relaxed structure and formation energy", "method": {"name": "r²SCAN", "program": "dft", "known_error": "On alloys and other crystals with few anions or none in our tests, it missed measured formation enthalpies by 0.05 eV per atom and volumes by 1.5% on average. Its competing phases and elements may have used any of our builds. Put on one zero, their energies agreed within 0.13 meV per atom in nine of ten, but about one magnetic run in fifty ended in another state."}, "notes": ["A learned potential took the relaxation's first steps, and DFT finished it. No distortion of lower symmetry was looked for, except any that an order of spins or orbitals brings, so the crystal may be unstable against one.", "The values with spin–orbit coupling rest on a further run, with no atom moved. All the others leave it out.", "The hull is built from a list of measured and predicted phases of these elements, in the same method. Most of those were relaxed by a learned potential and then loosely by DFT, which in a few left the potential's cell as it was.", "In our tests the cohesive energies of 22 transition metals missed by 0.4 eV per atom on average, and a compound carries its elements' errors in proportion.", "The states at the Fermi level are averaged over about 0.1 eV.", "The formation energy is relative to double hcp La, hcp Hf and ferromagnetic fcc Co (lower in r²SCAN than its usual form).", "Our list of phases has no other structure of this formula, so none was compared.", "r²SCAN puts the magnetic metals Cr, Fe and Co too low in energy beside many of their compounds, so one that has been made can seem unstable, most of all where that element is among its competing phases. In our tests, the formation energies of CoSb, Co₂P, Zr₂Co, HfCo₂, FeGe, FeSi and Cr₃Si lay about 0.1 to 0.2 eV per atom above measured ones, but those of Pt's alloys with Cr or Fe (CrPt₃, FePt, FePt₃ and Fe₃Pt) lay about as far below."], "structure": {"cell": {"a": 4.412, "c": 10.191}, "sites": [["La", "2a", 0, 0, 0], ["Hf", "4d", 0, 0.5, 0.25], ["Co", "4e", 0, 0, 0.3861]], "relaxed_in": "r²SCAN", "before_relaxation": {"source": "a calculated one from the Alexandria database", "space_group": "I4/mmm", "cell": {"a": 4.409, "c": 10.373}, "sites": [["La", "2a", 0, 0, 0], ["Hf", "4d", 0, 0.5, 0.25], ["Co", "4e", 0, 0, 0.384]]}}, "values": {"formation_energy_eV_per_atom": -0.076, "energy_above_hull_meV_per_atom": 253, "cohesive_energy_eV_per_atom": 5.3, "band_gap_eV": 0.0, "states_at_fermi_level_per_eV_per_atom": 0.8, "unenhanced_sommerfeld_coefficient_mJ_per_K2_per_mol_of_atoms": 1.88, "density_g_per_cm3": 10.28, "volume_Å3_per_atom": 19.84, "magnetic_order": "none", "formation_energy_with_spin_orbit_eV_per_atom": -0.084, "band_gap_with_spin_orbit_eV": 0.0, "states_at_fermi_level_with_spin_orbit_per_eV_per_atom": 0.82, "dimensions_of_bonding": 3, "is_polar": false, "nearest_neighbours_Å": {"Co–Co": 2.32, "Hf–Co": 2.61, "La–Co": 3.33}, "neighbours": {"La": "8 Co at 3.33 Å and 8 Hf at 3.37 Å", "Hf": "4 Co at 2.61 Å, 4 Hf at 3.12 Å and 4 La at 3.37 Å [distorted cuboctahedron]", "Co": "1 Co at 2.32 Å, 4 Hf at 2.61 Å and 4 La at 3.33 Å"}, "lowest_mixture_of_other_formulas": [{"formula": "HfCo", "space_group": "Pm-3m", "share_of_atoms": 0.8, "formation_energy_eV_per_atom": -0.412, "structure_is_from": "the Materials Project"}, {"formula": "La", "share_of_atoms": 0.2}], "energy_above_that_mixture_meV_per_atom": 253}, "notes_on_the_results": {"notes": ["No lower state came from starting with parallel or opposed spins."]}, "run_times": {"relaxation_and_ground_state": ["The learned potential PET-OMat, first guess at the structure, which DFT may not use (5 atoms): 7 s on 4 vCPUs (Intel Xeon).", "r²SCAN single point, 13 runs: from 7 s (5 atoms, 432 k-points, light settings) to 63 s (10 atoms, 216 k-points, spin-polarised, light settings) on 4 vCPUs (Intel Xeon), summing to 5.8 min.", "r²SCAN relaxation (5 atoms, 400 k-points, 6 steps): 18 s on 4 vCPUs (Intel Xeon).", "r²SCAN single point with band energies (5 atoms, 512 k-points, bands at 199 k-points): 22 s on 4 vCPUs (Intel Xeon).", "r²SCAN single point with density of states (5 atoms, 243 k-points, 1,944-point k-mesh for the density of states): 12 s on 4 vCPUs (Intel Xeon).", "r²SCAN+SOC single point with density of states (5 atoms, 243 k-points, 1,944-point k-mesh for the density of states): 18 s on 16 vCPUs (Intel Xeon).", "Together these used 32 vCPU-minutes."]}}